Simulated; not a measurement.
{"material": "amorphous SiO₂/largely crystalline HfO₂ with an oxide layer of 75% Ac and 25% Eu", "family": "dipole layers between amorphous silica and largely crystalline hafnia", "design": {"dopant": "Eu", "codopant": "Ac", "share": 75}, "added_cations_1e14_per_cm2": {"Ac": 5.44, "Eu": 1.81}, "method": "Learned potentials made this structure. NEP89 quenched the two films, and PET-MAD relaxed them, and then, with every mass set to 25 u, melted the middle of the stack at 5000 K, held it at 3200 K for 4.5 ps, cooled it to 1400 K in 9 ps and then to 100 K, and relaxed it. r²SCAN in VASP at 420 eV (PAW, Γ point, dipole correction) then relaxed it for up to 12 steps, towards 0.12 eV/Å. Atoms tagged 0 stayed where the potentials put them, and those tagged 2 moved as one body. A threshold shift is the vacuum step of a blank, which is the same stack with a layer of HfO₂, less this stack's. The learned potential is poor for open 4f shells, so it melted Y in place of Eu, and only the DFT relaxation tells the two apart. There Eu is trivalent, with its 4f electrons held in the core, so their levels are left out of the gap. Our DFT code has no PAW file of Eu, Gd or Yb with 4f in the core, so VASP calculated these cells. The undoped ones are our DFT code's.", "check_against_measurements": "This method missed its check: for six elements, differences between mean shifts were 0.32 V off, where 0.25 was allowed and predicting no change gives 0.44. That supports a large change's direction, and not its size. The other quantities are unchecked. No measured shift was compared for Ac. No measured shift was compared for Eu.", "limits": "There is no silicon channel, gate metal or fixed charge, and the layer was put at the interface by hand. The potentials have no explicit long-range electrostatics. PET-MAD's energies favour large dipoles more than r²SCAN's do, so it probably exaggerates differences between layers. The slab's free faces can set its gap. The melt's height is fixed by an assumed volume for each oxide, which the added thickness mostly repeats.", "note": "This is one small glass. Its step scatters from glass to glass by 0.6 to 1.2 V, depending on the layer, so only the mean of many is a prediction. A state's shares are of its weight inside VASP's PAW spheres, and another division would give other shares.", "zero_of_the_shifts": "The blank only adds HfO₂ to HfO₂, which should shift nothing, yet its vacuum step lies 0.26 ± 0.05 V from that of the stack with no layer, for an unknown cause. So the zero of these shifts is unsure by about that much, and those from the blank were mostly more negative than the measured ones.", "threshold_shift_of_all_cells_V": {"mean": -0.591, "standard_error": 0.068, "cells": 127, "mean_from_the_stack_with_no_layer": -0.326}, "r2SCAN": {"vacuum_step_hafnia_less_silica_eV": -1.005, "slab_gap_eV": 4.351, "highest_filled_state_shares": {"O": 0.93, "Si": 0.0, "Hf": 0.03, "Eu": 0.03, "Ac": 0.02}, "lowest_empty_state_shares": {"O": 0.15, "Si": 0.0, "Hf": 0.83, "Eu": 0.0, "Ac": 0.02}, "threshold_shift_V": -0.635, "largest_force_left_eV_per_angstrom": 0.152, "dopants": {"Ac": {"effective_coordination_number": 5.46, "oxygen_bond_angstrom": 2.561, "share_of_its_oxygens_on_Si": 0.33, "share_of_its_oxygens_on_Hf": 0.75}, "Eu": {"effective_coordination_number": 5.38, "oxygen_bond_angstrom": 2.321, "share_of_its_oxygens_on_Si": 0.7, "share_of_its_oxygens_on_Hf": 0.3}}, "Si_O_Si_bridges": 42, "oxygens_on_one_Si": 12, "O_O_bonds": 0}, "HSE06_on_that_structure": {"slab_gap_eV": 5.454}, "structure_from_the_learned_potentials": {"cell_angstrom": [10.5, 10.5, 30.0], "elements": "O O Si O Si O Si O O O O Si O Si O O Si O O O O O O Si O O O O Si O O O Si Si Si O O Si O O Si O Si O O Si Si O O Si O Si Si O Si Si O O O O O O O O O O O Si O O Si Si O O Hf Hf O O O Hf Hf O O O O Hf Hf O Hf O Hf Hf O O O O O O O Hf Hf O O O O O O O O O Hf Hf O O O Hf Hf O O Hf O Hf O O O O Hf O Hf Hf O Hf Hf O O O O O Hf O Hf O O O O Eu O O O O Ac Ac Ac O O O Ac Eu O O O O Ac Ac", "tags": "00001100111011010101000000110000100001011011001110101111010001100100101011122122111212212221211121221111211112211212122221222111222112221212122111111111111111111111", "positions_angstrom": [[2.664, 7.051, 7.587], [5.564, 3.476, 8.058], [6.219, 0.589, 7.088], [2.446, 10.055, 8.998], [2.757, 6.736, 15.835], [6.522, 0.617, 10.718], [6.163, 3.412, 6.558], [1.375, 8.033, 5.554], [8.364, 9.453, 11.374], [6.656, 6.611, 10.185], [0.444, 5.381, 11.166], [8.824, 4.387, 7.376], [1.287, 3.556, 16.505], [6.007, 3.267, 11.354], [7.292, 1.156, 8.2], [1.19, 6.887, 15.272], [5.41, 6.345, 6.064], [4.084, 7.124, 9.925], [6.736, 7.254, 5.755], [0.32, 9.919, 10.386], [0.376, 8.959, 7.806], [8.032, 5.595, 8.056], [9.531, 3.603, 8.616], [0.558, 3.048, 8.638], [3.46, 4.846, 8.637], [6.916, 9.828, 6.354], [3.647, 5.594, 15.086], [7.208, 2.969, 10.304], [0.179, 8.973, 6.207], [4.008, 6.889, 5.37], [3.392, 2.081, 8.658], [5.607, 4.732, 5.74], [1.176, 3.964, 11.53], [7.649, 8.38, 6.546], [3.836, 6.4, 8.514], [9.908, 4.815, 6.235], [5.872, 1.86, 6.091], [9.554, 0.027, 11.105], [5.21, 6.528, 7.663], [1.228, 7.675, 9.993], [9.919, 2.06, 13.422], [7.77, 8.082, 8.156], [5.34, 7.249, 10.959], [9.198, 6.881, 10.084], [9.162, 8.438, 5.908], [3.307, 0.58, 8.036], [7.887, 6.796, 9.135], [9.968, 0.605, 12.583], [10.458, 3.299, 12.472], [0.934, 4.253, 6.13], [2.53, 4.153, 12.321], [4.21, 3.451, 8.922], [7.504, 1.483, 9.754], [5.426, 2.411, 12.612], [1.134, 9.127, 9.227], [6.803, 9.861, 11.714], [0.987, 2.714, 5.508], [4.669, 3.546, 10.475], [1.383, 4.032, 7.659], [1.86, 5.415, 5.496], [4.829, 0.07, 7.784], [1.166, 3.078, 10.143], [9.039, 1.208, 10.152], [2.594, 0.757, 6.581], [7.766, 3.491, 6.576], [8.397, 2.496, 13.771], [0.278, 0.039, 5.701], [2.464, 6.873, 5.967], [5.731, 8.794, 11.212], [0.528, 1.597, 7.89], [0.096, 6.956, 10.931], [1.073, 1.298, 6.36], [4.713, 4.995, 18.899], [5.393, 1.434, 18.968], [6.327, 6.27, 19.375], [2.426, 8.7, 24.209], [0.955, 8.703, 22.816], [9.204, 4.962, 15.515], [8.926, 8.711, 22.608], [2.428, 1.698, 24.208], [5.922, 9.895, 19.138], [10.113, 5.387, 18.324], [4.729, 6.749, 20.79], [1.28, 10.451, 24.63], [6.945, 6.034, 14.522], [2.427, 5.196, 24.206], [10.343, 3.449, 23.093], [6.575, 6.318, 17.364], [7.68, 5.201, 24.193], [3.725, 6.949, 24.579], [5.09, 6.95, 23.103], [3.503, 4.948, 20.518], [3.724, 10.449, 24.584], [10.256, 3.431, 20.88], [5.029, 10.355, 20.978], [4.046, 9.289, 18.459], [8.926, 1.7, 22.611], [9.474, 0.491, 16.371], [0.958, 5.199, 22.81], [5.088, 10.45, 23.106], [10.013, 5.378, 20.24], [2.824, 1.467, 17.197], [10.26, 10.482, 20.954], [2.37, 5.999, 17.246], [3.672, 8.704, 22.623], [7.449, 3.456, 17.672], [7.016, 8.172, 19.822], [7.894, 5.234, 19.995], [6.58, 9.479, 17.224], [6.202, 8.701, 22.81], [5.091, 3.449, 23.103], [0.796, 1.49, 16.579], [0.124, 1.723, 18.508], [6.204, 1.698, 22.816], [9.767, 8.682, 18.648], [10.345, 6.95, 23.092], [8.952, 8.979, 20.408], [8.977, 6.953, 24.561], [6.534, 10.448, 24.628], [7.679, 8.702, 24.195], [8.93, 5.202, 22.608], [8.599, 9.571, 17.31], [1.28, 3.45, 24.63], [8.975, 10.453, 24.571], [3.676, 1.697, 22.622], [7.902, 0.073, 19.359], [0.414, 5.289, 16.572], [1.564, 10.074, 16.016], [7.682, 1.699, 24.199], [10.342, 10.453, 23.096], [3.724, 3.446, 24.579], [0.836, 1.698, 20.271], [3.488, 10.13, 16.643], [6.204, 5.201, 22.809], [6.535, 3.454, 24.624], [1.282, 6.948, 24.624], [10.064, 7.239, 20.957], [8.975, 3.452, 24.564], [7.254, 4.795, 16.238], [3.676, 5.196, 22.623], [4.036, 1.626, 20.473], [0.958, 1.701, 22.814], [6.536, 6.952, 24.623], [5.036, 3.371, 21.013], [8.642, 8.431, 15.642], [6.312, 1.616, 14.354], [6.51, 4.579, 12.142], [6.724, 10.093, 13.313], [2.39, 0.419, 20.293], [2.552, 3.062, 20.052], [6.134, 8.184, 15.065], [8.571, 5.219, 13.026], [0.046, 9.006, 14.403], [4.909, 6.701, 12.4], [4.865, 0.259, 15.418], [10.286, 7.517, 12.417], [3.771, 3.738, 17.023], [4.442, 4.776, 13.221], [0.454, 1.784, 14.595], [1.846, 5.969, 20.237], [5.75, 3.605, 15.392], [3.606, 8.119, 15.838], [2.601, 8.412, 20.359], [7.551, 2.615, 19.748]]}, "structure_after_r2SCAN": {"cell_angstrom": [10.5, 10.5, 30.0], "elements": "O O Si O Si O Si O O O O Si O Si O O Si O O O O O O Si O O O O Si O O O Si Si Si O O Si O O Si O Si O O Si Si O O Si O Si Si O Si Si O O O O O O O O O O O Si O O Si Si O O Hf Hf O O O Hf Hf O O O O Hf Hf O Hf O Hf Hf O O O O O O O Hf Hf O O O O O O O O O Hf Hf O O O Hf Hf O O Hf O Hf O O O O Hf O Hf Hf O Hf Hf O O O O O Hf O Hf O O O O Eu O O O O Ac Ac Ac O O O Ac Eu O O O O Ac Ac", "tags": "00001100111011010101000000110000100001011011001110101111010001100100101011122122111212212221211121221111211112211212122221222111222112221212122111111111111111111111", "positions_angstrom": [[2.664, 7.051, 7.587], [5.564, 3.476, 8.058], [6.219, 0.589, 7.088], [2.446, 10.055, 8.998], [2.526, 6.794, 15.706], [6.522, 0.716, 10.695], [6.163, 3.412, 6.558], [1.375, 8.033, 5.554], [8.3, 9.466, 11.26], [6.672, 6.681, 10.18], [0.538, 5.385, 11.12], [8.824, 4.387, 7.376], [0.99, 3.562, 16.38], [6.042, 3.294, 11.31], [7.292, 1.156, 8.2], [0.974, 6.893, 15.114], [5.41, 6.345, 6.064], [4.074, 7.108, 9.924], [6.736, 7.254, 5.755], [0.302, 9.898, 10.364], [0.376, 8.959, 7.806], [8.032, 5.595, 8.056], [9.531, 3.603, 8.616], [0.558, 3.048, 8.638], [3.46, 4.846, 8.637], [6.916, 9.828, 6.354], [3.495, 5.709, 14.988], [7.24, 3.033, 10.234], [0.179, 8.973, 6.207], [4.008, 6.889, 5.37], [3.392, 2.081, 8.658], [5.607, 4.732, 5.74], [1.212, 3.947, 11.518], [7.649, 8.38, 6.546], [3.836, 6.4, 8.514], [9.908, 4.815, 6.235], [5.872, 1.86, 6.091], [9.515, 0.022, 11.026], [5.21, 6.528, 7.663], [1.265, 7.675, 9.967], [9.86, 2.08, 13.326], [7.77, 8.082, 8.156], [5.34, 7.321, 10.929], [9.246, 6.831, 10.014], [9.162, 8.438, 5.908], [3.307, 0.58, 8.036], [7.899, 6.799, 9.13], [9.884, 0.622, 12.496], [10.447, 3.312, 12.405], [0.934, 4.253, 6.13], [2.551, 4.088, 12.335], [4.21, 3.451, 8.922], [7.526, 1.542, 9.727], [5.527, 2.452, 12.595], [1.141, 9.125, 9.221], [6.745, 9.908, 11.624], [0.987, 2.714, 5.508], [4.674, 3.508, 10.461], [1.383, 4.032, 7.659], [1.86, 5.415, 5.496], [4.829, 0.07, 7.784], [1.187, 3.064, 10.125], [9.061, 1.225, 10.073], [2.594, 0.757, 6.581], [7.766, 3.491, 6.576], [8.358, 2.552, 13.663], [0.278, 0.039, 5.701], [2.464, 6.873, 5.967], [5.668, 8.898, 11.015], [0.528, 1.597, 7.89], [0.129, 6.935, 10.883], [1.073, 1.298, 6.36], [4.466, 4.947, 18.705], [5.143, 1.412, 18.778], [6.059, 6.229, 19.184], [2.043, 8.677, 23.962], [0.572, 8.68, 22.569], [9.023, 5.033, 15.362], [8.543, 8.688, 22.361], [2.045, 1.675, 23.962], [5.647, 9.885, 18.944], [9.823, 5.419, 18.12], [4.377, 6.711, 20.588], [0.897, 10.429, 24.383], [6.712, 5.94, 14.363], [2.044, 5.173, 23.96], [9.961, 3.427, 22.846], [6.369, 6.286, 17.208], [7.298, 5.179, 23.946], [3.342, 6.926, 24.332], [4.707, 6.928, 22.856], [3.21, 4.918, 20.283], [3.341, 10.426, 24.337], [9.947, 3.408, 20.67], [4.67, 10.334, 20.755], [3.778, 9.313, 18.278], [8.544, 1.678, 22.364], [9.218, 0.467, 16.156], [0.576, 5.176, 22.563], [4.705, 10.428, 22.859], [9.887, 5.37, 20.019], [2.547, 1.492, 17.098], [9.946, 10.448, 20.736], [2.134, 6.034, 17.112], [3.289, 8.682, 22.376], [7.283, 3.246, 17.217], [6.7, 8.14, 19.621], [7.595, 5.165, 19.715], [6.298, 9.519, 17.028], [5.819, 8.679, 22.563], [4.708, 3.427, 22.856], [0.547, 1.492, 16.482], [-0.24, 1.718, 18.367], [5.821, 1.676, 22.57], [9.464, 8.65, 18.429], [9.962, 6.928, 22.845], [8.636, 8.944, 20.167], [8.594, 6.931, 24.314], [6.151, 10.426, 24.381], [7.296, 8.679, 23.948], [8.547, 5.18, 22.361], [8.308, 9.559, 17.097], [0.897, 3.428, 24.383], [8.592, 10.43, 24.324], [3.293, 1.674, 22.376], [7.616, 0.02, 19.166], [0.204, 5.328, 16.422], [1.306, 10.081, 15.988], [7.299, 1.677, 23.952], [9.959, 10.43, 22.849], [3.341, 3.423, 24.332], [0.534, 1.683, 20.102], [3.249, 10.179, 16.488], [5.821, 5.179, 22.562], [6.152, 3.431, 24.377], [0.9, 6.925, 24.377], [9.728, 7.209, 20.739], [8.592, 3.429, 24.317], [7.079, 4.832, 16.05], [3.293, 5.174, 22.376], [3.728, 1.617, 20.212], [0.575, 1.679, 22.567], [6.153, 6.93, 24.376], [4.636, 3.366, 20.808], [8.377, 8.412, 15.477], [6.285, 1.61, 14.437], [6.516, 4.666, 11.993], [6.633, 10.075, 13.22], [2.076, 0.414, 20.058], [2.226, 3.038, 19.848], [5.846, 8.147, 14.834], [8.593, 5.267, 12.92], [-0.15, 9.094, 14.304], [4.956, 6.867, 12.411], [4.59, 0.315, 15.242], [10.234, 7.512, 12.334], [3.519, 3.751, 16.794], [4.54, 4.79, 13.248], [0.379, 1.722, 14.494], [1.465, 5.843, 20.018], [5.492, 3.679, 15.216], [3.33, 8.205, 15.69], [2.292, 8.456, 20.105], [7.403, 2.605, 19.384]]}, "run_times": ["melt and quench of 2 cells with the learned potential PET-MAD, 64 runs (164 atoms): 3,180 to 7,196 s each on 4 vCPUs (AMD EPYC).", "r²SCAN relaxation in VASP, 128 runs (164 atoms): 1,221 to 12,076 s each on 16 vCPUs (AMD EPYC, Intel Xeon).", "HSE06 single point in VASP, 4 runs (164 atoms): 1,514 to 2,201 s each on 16 vCPUs (AMD EPYC)."]}